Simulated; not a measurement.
{"formula": "AuBi2", "space_group": "P-3m1", "property": "relaxed structure and formation energy", "method": {"name": "r²SCAN+rVV10", "program": "dft", "known_error": "On layered crystals in our tests, it missed measured formation enthalpies by 0.08 eV per atom and volumes by 1.9% on average. Its competing phases and elements may have used any of our builds. Put on one zero, their energies agreed within 0.13 meV per atom in nine of ten, but about one magnetic run in fifty ended in another state."}, "notes": ["A learned potential took the relaxation's first steps, and DFT finished it. No distortion of lower symmetry was looked for, except any that an order of spins or orbitals brings, so the crystal may be unstable against one.", "The values with spin–orbit coupling rest on a further run, with no atom moved. All the others leave it out.", "The hull is built from a list of measured and predicted phases of these elements, in the same method. Most of those were relaxed by a learned potential and then loosely by DFT, which in a few left the potential's cell as it was.", "In our tests the cohesive energies of 22 transition metals missed by 0.4 eV per atom on average, and a compound carries its elements' errors in proportion.", "Without spin–orbit coupling, which lowers free atoms of Tl, Pb, Bi and Po, the cohesive energy is too high.", "The states at the Fermi level are averaged over about 0.1 eV.", "The formation energy is relative to fcc Au and rhombohedral Bi."], "values": {"formation_energy_eV_per_atom": 0.008, "energy_above_hull_meV_per_atom": 11, "cohesive_energy_eV_per_atom": 2.96, "band_gap_eV": 0.0, "states_at_fermi_level_per_eV_per_atom": 0.46, "unenhanced_sommerfeld_coefficient_mJ_per_K2_per_mol_of_atoms": 1.08, "density_g_per_cm3": 12.23, "volume_Å3_per_atom": 27.83, "magnetic_order": "none", "formation_energy_with_spin_orbit_eV_per_atom": 0.006, "band_gap_with_spin_orbit_eV": 0.0, "states_at_fermi_level_with_spin_orbit_per_eV_per_atom": 0.41, "dimensions_of_bonding": 2, "is_polar": false, "nearest_neighbours_Å": {"Au–Bi": 2.86}, "neighbours": {"Au": "6 Bi at 2.86 Å [octahedron, angles 83 to 97°]", "Bi": "3 Au at 2.86 Å [trigonal pyramid]"}, "shortest_distances_of_other_pairs_Å": {"Bi–Bi": 3.44}, "lowest_mixture_of_other_formulas": [{"formula": "AuBi", "space_group": "P6_3/mmc", "share_of_atoms": 0.667, "formation_energy_eV_per_atom": -0.004, "structure_is_from": "Alexandria"}, {"formula": "Bi", "share_of_atoms": 0.333}], "energy_above_that_mixture_meV_per_atom": 11}, "structure": {"cell": {"a": 4.264, "c": 5.301}, "sites": [["Au", "1a", 0, 0, 0], ["Bi", "2d", "1/3", "2/3", 0.2732]], "relaxed_in": "r²SCAN+rVV10", "before_relaxation": {"source": "a calculated one from the Alexandria database", "space_group": "P-3m1", "cell": {"a": 4.363, "c": 5.287}, "sites": [["Au", "1a", 0, 0, 0], ["Bi", "2d", "1/3", "2/3", 0.2734]]}}, "notes_on_the_results": {"notes": ["The strongest bonds, judged by their lengths, form layers, and the shortest contact between those is Bi–Bi at 3.44 Å.", "Another structure of this formula, one built by analogy with a form of AuSb₂, in space group Pa-3, lies 11 meV per atom below the crystal. That structure has a formation energy of −0.003 eV per atom and 27.8 Å³ per atom, and is listed with 12 atoms in its primitive cell. On its own mesh of k-points, that structure's gap is zero in r²SCAN+rVV10.", "No lower state came from starting with parallel spins."]}, "run_times": {"relaxation_and_ground_state": ["The learned potential PET-MAD, first guess at the structure, which DFT may not use (3 atoms): 13 s on 4 vCPUs (AMD EPYC).", "r²SCAN+rVV10 single point, 4 runs (3 atoms): from 7 s (448 k-points, light settings) to 16 s (448 k-points, spin-polarised, light settings) on 4 vCPUs (Intel Xeon), summing to 44 s.", "r²SCAN+rVV10 relaxation (3 atoms, 525 k-points, 6 steps): 14 s on 4 vCPUs (Intel Xeon).", "r²SCAN+rVV10 relaxation (3 atoms, 3,159 k-points, 5 steps): 9 s on 16 vCPUs (AMD EPYC).", "r²SCAN+rVV10 single point with band energies (3 atoms, 486 k-points, bands at 330 k-points): 23 s on 4 vCPUs (Intel Xeon).", "r²SCAN+rVV10 single point with density of states (3 atoms, 2,112 k-points): 25 s on 4 vCPUs (Intel Xeon).", "r²SCAN+rVV10+SOC single point with density of states (3 atoms, 2,112 k-points): 28 s on 16 vCPUs (Intel Xeon).", "Together these used 18 vCPU-minutes."]}}